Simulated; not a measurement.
{"material": "amorphous SiO₂/largely crystalline HfO₂ with an oxide layer of 50% Ra and 50% Yb", "family": "dipole layers between amorphous silica and largely crystalline hafnia", "design": {"dopant": "Yb", "codopant": "Ra", "share": 50}, "added_cations_1e14_per_cm2": {"Ra": 3.63, "Yb": 3.63}, "method": "Learned potentials made this structure. NEP89 quenched the two films, and PET-MAD relaxed them, and then, with every mass set to 25 u, melted the middle of the stack at 5000 K, held it at 3200 K for 4.5 ps, cooled it to 1400 K in 9 ps and then to 100 K, and relaxed it. r²SCAN in VASP at 420 eV (PAW, Γ point, dipole correction) then relaxed it for up to 12 steps, towards 0.12 eV/Å. Atoms tagged 0 stayed where the potentials put them, and those tagged 2 moved as one body. A threshold shift is the vacuum step of a blank, which is the same stack with a layer of HfO₂, less this stack's. The learned potential is poor for open 4f shells, so it melted Lu in place of Yb, and only the DFT relaxation tells the two apart. There Yb is trivalent, with its 4f electrons held in the core, so their levels are left out of the gap. Our DFT code has no PAW file of Eu, Gd or Yb with 4f in the core, so VASP calculated these cells. The undoped ones are our DFT code's.", "check_against_measurements": "This method missed its check: for six elements, differences between mean shifts were 0.32 V off, where 0.25 was allowed and predicting no change gives 0.44. That supports a large change's direction, and not its size. The other quantities are unchecked. No measured shift was compared for Ra. No measured shift was compared for Yb.", "limits": "There is no silicon channel, gate metal or fixed charge, and the layer was put at the interface by hand. The potentials have no explicit long-range electrostatics. PET-MAD's energies favour large dipoles more than r²SCAN's do, so it probably exaggerates differences between layers. The slab's free faces can set its gap. The melt's height is fixed by an assumed volume for each oxide, which the added thickness mostly repeats.", "note": "This is one small glass. Its step scatters from glass to glass by 0.6 to 1.2 V, depending on the layer, so only the mean of many is a prediction. A state's shares are of its weight inside VASP's PAW spheres, and another division would give other shares.", "zero_of_the_shifts": "The blank only adds HfO₂ to HfO₂, which should shift nothing, yet its vacuum step lies 0.26 ± 0.05 V from that of the stack with no layer, for an unknown cause. So the zero of these shifts is unsure by about that much, and those from the blank were mostly more negative than the measured ones.", "threshold_shift_of_all_cells_V": {"mean": -0.791, "standard_error": 0.085, "cells": 128, "mean_from_the_stack_with_no_layer": -0.526}, "r2SCAN": {"vacuum_step_hafnia_less_silica_eV": -1.027, "slab_gap_eV": 4.069, "highest_filled_state_shares": {"O": 0.86, "Si": 0.0, "Hf": 0.03, "Yb": 0.07, "Ra": 0.04}, "lowest_empty_state_shares": {"O": 0.17, "Si": 0.0, "Hf": 0.83, "Yb": 0.0, "Ra": 0.0}, "threshold_shift_V": -0.591, "largest_force_left_eV_per_angstrom": 0.31, "dopants": {"Ra": {"effective_coordination_number": 5.91, "oxygen_bond_angstrom": 2.808, "share_of_its_oxygens_on_Si": 0.36, "share_of_its_oxygens_on_Hf": 0.76}, "Yb": {"effective_coordination_number": 5.1, "oxygen_bond_angstrom": 2.184, "share_of_its_oxygens_on_Si": 0.65, "share_of_its_oxygens_on_Hf": 0.5}}, "Si_O_Si_bridges": 40, "oxygens_on_one_Si": 16, "O_O_bonds": 0}, "structure_from_the_learned_potentials": {"cell_angstrom": [10.5, 10.5, 30.0], "elements": "O O O O O O Si Si O Si Si O Si Si O O O Si O O O O O Si O Si O O O O O O Si O O Si Si Si O Si O O O O Si O O O Si O O Si Si Si O Si O O O Si O Si O O O Si O O O Si O O O Hf O Hf O O Hf O O O O O Hf Hf O O O O O O Hf O Hf O O O O Hf O O O O O O Hf Hf Hf Hf O O Hf O O O Hf Hf O O O Hf O O O Hf Hf Hf O Hf O O O Hf Hf O O Hf O O O O O Hf Yb Yb O Ra O O Ra Yb Ra O O Yb Ra O O O O O", "tags": "010010110101110000001111100001100101110110010101000011100010001111111111211221122212122212112112111122211112121122222122212122222121121112112111111111111111111111", "positions_angstrom": [[6.141, 8.973, 7.572], [0.362, 5.453, 11.708], [9.391, 1.949, 9.332], [10.166, 5.298, 6.526], [0.638, 7.69, 10.19], [6.963, 2.756, 8.685], [8.36, 3.229, 9.45], [0.704, 2.949, 14.024], [1.742, 6.793, 5.754], [4.79, 8.813, 10.687], [8.683, 5.002, 7.132], [8.886, 0.357, 11.382], [10.405, 5.217, 15.906], [6.701, 3.392, 19.331], [5.403, 3.307, 6.727], [3.148, 7.397, 7.931], [1.824, 9.548, 8.255], [3.17, 6.574, 6.526], [3.683, 3.306, 8.705], [4.172, 9.455, 9.321], [6.322, 8.923, 11.087], [1.358, 2.252, 15.311], [10.304, 1.956, 13.117], [3.499, 3.308, 10.302], [4.458, 7.16, 10.558], [0.199, 6.823, 6.276], [8.494, 9.266, 6.848], [4.538, 7.1, 5.798], [6.724, 8.22, 5.277], [3.5, 1.818, 10.919], [2.755, 6.008, 12.657], [7.877, 6.436, 6.911], [0.592, 8.653, 8.842], [2.136, 4.082, 10.646], [10.077, 9.801, 9.325], [9.039, 0.417, 9.769], [10.489, 7.03, 11.551], [6.307, 1.176, 13.832], [7.638, 0.006, 9.086], [7.965, 5.292, 11.644], [6.383, 10.075, 13.92], [3.407, 5.007, 6.778], [8.854, 4.558, 8.706], [0.344, 7.851, 12.864], [5.357, 8.448, 6.215], [8.986, 5.96, 16.155], [4.016, 9.436, 6.557], [5.189, 1.568, 12.743], [8.147, 7.855, 6.066], [7.968, 3.675, 6.447], [6.979, 1.038, 6.739], [7.304, 10.127, 7.56], [3.816, 0.834, 12.198], [5.212, 5.753, 10.192], [9.092, 10.033, 13.733], [4.506, 4.257, 7.693], [0.11, 7.644, 7.678], [5.345, 5.358, 8.607], [7.698, 4.914, 13.177], [3.329, 9.028, 8.006], [9.567, 7.525, 5.298], [6.842, 2.643, 7.075], [8.287, 3.826, 10.959], [1.823, 3.693, 13.167], [3.968, 9.744, 11.794], [9.106, 0.893, 12.912], [4.608, 4.387, 10.912], [6.183, 4.9, 19.026], [6.63, 5.881, 10.933], [1.824, 4.864, 12.026], [4.387, 10.284, 15.77], [2.754, 0.884, 13.389], [10.295, 3.618, 24.721], [2.594, 0.363, 15.348], [10.131, 0.012, 21.122], [10.293, 10.308, 23.196], [5.044, 9.19, 22.909], [6.359, 7.518, 17.216], [4.976, 8.489, 20.863], [5.043, 6.468, 22.709], [5.044, 3.938, 22.899], [6.791, 3.619, 24.719], [1.342, 3.006, 18.955], [8.543, 9.194, 22.903], [5.278, 1.037, 20.367], [6.793, 5.057, 23.19], [10.296, 6.424, 24.661], [10.291, 1.175, 24.673], [7.376, 0.605, 19.09], [1.542, 9.188, 22.904], [10.272, 5.414, 21.062], [1.122, 6.196, 15.585], [1.542, 7.716, 24.293], [3.486, 2.037, 20.289], [0.292, 2.044, 17.238], [8.544, 3.943, 22.907], [1.228, 5.692, 18.883], [10.191, 4.153, 14.602], [6.251, 2.079, 15.174], [5.676, 8.732, 15.447], [5.051, 1.217, 22.712], [8.543, 6.471, 22.707], [3.29, 8.864, 24.723], [6.794, 7.693, 20.255], [3.693, 10.136, 21.156], [9.914, 0.991, 18.625], [7.318, 5.814, 17.495], [1.543, 2.469, 24.298], [8.917, 7.257, 20.46], [5.043, 7.718, 24.296], [5.079, 9.67, 19.173], [6.662, 4.531, 16.169], [10.295, 5.055, 23.19], [3.294, 6.422, 24.665], [1.548, 6.466, 22.707], [10.292, 8.866, 24.72], [3.293, 10.303, 23.195], [7.0, 9.159, 18.615], [6.792, 6.425, 24.664], [6.794, 8.867, 24.722], [8.544, 1.223, 22.712], [1.855, 2.84, 20.961], [1.545, 3.936, 22.903], [9.033, 2.01, 16.11], [3.294, 3.616, 24.72], [3.294, 5.054, 23.19], [8.542, 7.721, 24.292], [5.045, 2.471, 24.294], [3.296, 1.174, 24.664], [8.886, 1.317, 20.424], [1.539, 1.216, 22.715], [7.114, 9.9, 16.698], [0.282, 7.898, 20.618], [6.794, 10.309, 23.197], [10.162, 4.379, 19.291], [8.869, 8.547, 18.885], [2.796, 4.667, 20.988], [8.544, 2.47, 24.298], [8.775, 5.89, 18.989], [10.209, 2.849, 20.771], [6.798, 1.176, 24.672], [3.396, 7.468, 20.245], [6.717, 2.648, 20.78], [1.697, 6.49, 20.598], [8.009, 3.548, 14.806], [2.072, 7.472, 14.158], [7.765, 1.792, 13.261], [5.123, 5.428, 13.844], [5.646, 2.412, 18.497], [8.822, 6.767, 11.525], [9.625, 8.803, 16.006], [7.2, 1.496, 17.107], [1.596, 9.863, 19.442], [1.558, 9.253, 15.195], [0.053, 4.152, 17.137], [7.653, 8.67, 12.648], [3.545, 4.322, 18.064], [8.247, 3.268, 18.756], [6.883, 7.605, 14.246], [4.134, 7.546, 14.91], [1.819, 0.75, 17.203], [6.567, 10.182, 21.206]]}, "structure_after_r2SCAN": {"cell_angstrom": [10.5, 10.5, 30.0], "elements": "O O O O O O Si Si O Si Si O Si Si O O O Si O O O O O Si O Si O O O O O O Si O O Si Si Si O Si O O O O Si O O O Si O O Si Si Si O Si O O O Si O Si O O O Si O O O Si O O O Hf O Hf O O Hf O O O O O Hf Hf O O O O O O Hf O Hf O O O O Hf O O O O O O Hf Hf Hf Hf O O Hf O O O Hf Hf O O O Hf O O O Hf Hf Hf O Hf O O O Hf Hf O O Hf O O O O O Hf Yb Yb O Ra O O Ra Yb Ra O O Yb Ra O O O O O", "tags": "010010110101110000001111100001100101110110010101000011100010001111111111211221122212122212112112111122211112121122222122212122222121121112112111111111111111111111", "positions_angstrom": [[6.141, 8.973, 7.572], [0.28, 5.368, 11.598], [9.391, 1.949, 9.332], [10.166, 5.298, 6.526], [0.598, 7.667, 10.174], [6.963, 2.756, 8.685], [8.359, 3.221, 9.447], [0.586, 2.898, 14.09], [1.742, 6.793, 5.754], [4.728, 8.767, 10.698], [8.683, 5.002, 7.132], [8.894, 0.368, 11.368], [10.242, 5.15, 15.968], [6.434, 3.304, 19.278], [5.403, 3.307, 6.727], [3.148, 7.397, 7.931], [1.824, 9.548, 8.255], [3.17, 6.574, 6.526], [3.683, 3.306, 8.705], [4.172, 9.455, 9.321], [6.257, 8.861, 11.113], [1.302, 2.244, 15.374], [10.135, 1.88, 13.261], [3.466, 3.239, 10.294], [4.391, 7.12, 10.53], [0.199, 6.823, 6.276], [8.494, 9.266, 6.848], [4.538, 7.1, 5.798], [6.724, 8.22, 5.277], [3.473, 1.738, 10.881], [2.664, 5.875, 12.628], [7.877, 6.436, 6.911], [0.592, 8.653, 8.842], [2.076, 3.957, 10.636], [10.077, 9.801, 9.325], [9.042, 0.415, 9.772], [10.435, 6.957, 11.507], [6.158, 1.028, 13.855], [7.638, 0.006, 9.086], [7.923, 5.242, 11.667], [6.226, 9.929, 13.916], [3.407, 5.007, 6.778], [8.854, 4.558, 8.706], [0.298, 7.712, 12.847], [5.357, 8.448, 6.215], [8.87, 5.979, 16.226], [4.016, 9.436, 6.557], [5.019, 1.463, 12.809], [8.147, 7.855, 6.066], [7.968, 3.675, 6.447], [6.979, 1.038, 6.739], [7.304, 10.127, 7.56], [3.67, 0.752, 12.194], [5.166, 5.717, 10.21], [8.96, 9.909, 13.699], [4.506, 4.257, 7.693], [0.11, 7.644, 7.678], [5.345, 5.358, 8.607], [7.698, 4.826, 13.192], [3.329, 9.028, 8.006], [9.567, 7.525, 5.298], [6.842, 2.643, 7.075], [8.23, 3.797, 10.947], [1.647, 3.596, 13.138], [3.862, 9.669, 11.786], [8.988, 0.794, 12.926], [4.554, 4.339, 10.902], [5.95, 4.815, 18.937], [6.541, 5.834, 11.039], [1.714, 4.755, 11.994], [4.141, 10.13, 15.71], [2.542, 0.808, 13.323], [10.015, 3.569, 24.702], [2.361, 0.226, 15.285], [9.84, -0.046, 21.126], [10.014, 10.26, 23.176], [4.764, 9.142, 22.889], [6.12, 7.411, 17.202], [4.7, 8.427, 20.847], [4.763, 6.42, 22.69], [4.764, 3.89, 22.88], [6.512, 3.57, 24.699], [1.106, 2.865, 18.94], [8.264, 9.145, 22.884], [5.008, 0.959, 20.328], [6.514, 5.008, 23.17], [10.016, 6.376, 24.642], [10.012, 1.126, 24.653], [7.134, 0.461, 19.11], [1.263, 9.14, 22.885], [10.005, 5.339, 21.062], [1.016, 6.07, 15.678], [1.263, 7.668, 24.273], [3.227, 1.975, 20.308], [0.084, 1.914, 17.238], [8.265, 3.895, 22.887], [0.94, 5.592, 18.899], [10.054, 4.098, 14.649], [6.154, 1.923, 15.198], [5.498, 8.614, 15.438], [4.771, 1.169, 22.692], [8.264, 6.422, 22.687], [3.011, 8.816, 24.704], [6.544, 7.649, 20.301], [3.442, 10.076, 21.15], [9.63, 0.981, 18.648], [7.147, 5.74, 17.433], [1.264, 2.421, 24.278], [8.64, 7.168, 20.419], [4.763, 7.669, 24.276], [4.828, 9.566, 19.164], [6.619, 4.417, 16.118], [10.016, 5.006, 23.17], [3.014, 6.373, 24.645], [1.268, 6.417, 22.687], [10.012, 8.817, 24.7], [3.014, 10.254, 23.175], [6.747, 9.046, 18.578], [6.513, 6.376, 24.644], [6.514, 8.818, 24.702], [8.265, 1.174, 22.692], [1.595, 2.78, 20.942], [1.266, 3.888, 22.883], [8.892, 1.879, 16.083], [3.015, 3.567, 24.7], [3.015, 5.006, 23.17], [8.263, 7.672, 24.272], [4.765, 2.422, 24.274], [3.016, 1.125, 24.645], [8.62, 1.256, 20.404], [1.26, 1.168, 22.695], [6.89, 9.808, 16.7], [-0.006, 7.828, 20.583], [6.514, 10.26, 23.177], [9.901, 4.278, 19.28], [8.584, 8.357, 18.797], [2.515, 4.613, 20.988], [8.264, 2.422, 24.279], [8.484, 5.727, 19.023], [9.958, 2.787, 20.773], [6.518, 1.127, 24.652], [3.096, 7.412, 20.259], [6.435, 2.583, 20.745], [1.393, 6.432, 20.597], [7.909, 3.372, 14.759], [1.973, 7.28, 14.186], [7.601, 1.643, 13.236], [5.078, 5.295, 13.784], [5.404, 2.292, 18.46], [8.762, 6.708, 11.489], [9.532, 8.736, 16.048], [7.074, 1.396, 17.14], [1.349, 9.841, 19.496], [1.423, 9.108, 15.0], [-0.222, 4.04, 17.167], [7.547, 8.53, 12.704], [3.284, 4.358, 18.155], [7.984, 3.13, 18.731], [6.741, 7.484, 14.282], [4.008, 7.378, 14.927], [1.322, 0.383, 17.047], [6.247, 10.135, 21.217]]}, "run_times": ["melt and quench of 2 cells with the learned potential PET-MAD, 64 runs (162 atoms): 2,057 to 6,083 s each on 4 vCPUs (AMD EPYC, Intel Xeon).", "r²SCAN relaxation in VASP, 128 runs (162 atoms): 1,213 to 7,098 s each on 16 vCPUs (AMD EPYC, Intel Xeon).", "HSE06 single point in VASP, 4 runs (162 atoms): 1,849 to 2,240 s each on 16 vCPUs (AMD EPYC, Intel Xeon)."]}